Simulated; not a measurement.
{"formula": "FeIr4CuGa2", "space_group": "P4/mmm", "property": "orbital make-up of the electronic states", "method": {"name": "r²SCAN, with Löwdin's projections of the states", "program": "our DFT code", "known_error": "In our tests on 61 crystals, our DFT code and VASP agreed within 0.05 eV on a centre and 1 point on a share nine times in ten, but another choice of orbitals often changes a share by 10 to 60% of itself, and typically moves a centre by 0.1 eV, or by 0.3 for an early metal's d and 0.7 for a metal's p."}, "notes": ["Our DFT code projects the states on free atoms' orbitals, made orthogonal by Löwdin's method, and our own script averages over energy, so counts and shares are approximate.", "A shell's centre is the mean energy of the middle 80% of its filled states, over all its element's atoms, and its marks are the means around their 10% and 90% points. Its count includes its share of the bonds, so a formally empty shell has one too.", "Energies are from the Fermi level, and states are counted down to −12 eV, or −17 for Ga 4s and Ga 4p. A shell may have gaps between its marks, so its centre is a mean and needn't be a level. Weight in a distant band can pull a mark far out, and the centre too.", "Densities of states are of both spins, and are converged to about 5%, except beside narrow peaks and in dips. Those at the Fermi level are averaged over about 0.1 eV, so beside a steep edge they take in its tail.", "The rest of the states lies in shells that aren't named, such as most elements' outer s, or in no orbital, as between the atoms. Most metals' empty p shells aren't projected on, so their neighbours' counts and shares take in part of that weight.", "These states are calculated without spin–orbit coupling, which would split Ir 5d.", "The remaining notes are on the crystal's structure and ground state.", "r²SCAN puts the magnetic metals Cr, Fe and Co too low in energy beside many of their compounds, so one that has been made can seem unstable, most of all where that element is among its competing phases.", "r²SCAN can give a metal moments that are too large, or that the real one lacks, and can choose the wrong order."], "structure": {"cell": {"a": 4.24, "c": 5.994}, "sites": [["Fe", "1a", 0, 0, 0], ["Ir", "4i", 0, 0.5, 0.2495], ["Cu", "1d", 0.5, 0.5, 0.5], ["Ga", "1b", 0, 0, 0.5], ["Ga", "1c", 0.5, 0.5, 0]], "relaxed_in": "r²SCAN", "starting_structure": "a calculated one from the Open Quantum Materials Database"}, "values": {"filled_shells": {"Fe 3d": {"electrons_per_atom": 6.4, "centre_eV": -4.03, "lower_mark_eV": -5.9, "upper_mark_eV": -1.5}, "Ir 5d": {"electrons_per_atom": 8.1, "centre_eV": -3.03, "lower_mark_eV": -5.7, "upper_mark_eV": -0.7}, "Cu 3d": {"electrons_per_atom": 9.7, "centre_eV": -2.59, "lower_mark_eV": -4.4, "upper_mark_eV": -0.9}, "Ga 4s": {"electrons_per_atom": 1.2, "centre_eV": -7.96, "lower_mark_eV": -10.0, "upper_mark_eV": -2.8}, "Ga 4p": {"electrons_per_atom": 2.4, "centre_eV": -4.69, "lower_mark_eV": -7.5, "upper_mark_eV": -1.6}}, "states_at_the_fermi_level_per_eV_per_atom": 0.39, "mean_states_per_eV_per_atom_in_ranges_from_the_fermi_level": {"−1.5 to 0 eV": 0.82, "−0.3 to 0 eV": 0.59, "0 to 0.3 eV": 0.3, "0 to 1.5 eV": 0.55}, "shares_at_the_fermi_level_percent": {"Ir 5d": 61, "Cu 3d": 13, "Fe 3d": 11, "Ga 4p": 7, "Ga 4s": 1, "the rest": 8}, "states_at_the_fermi_level_per_eV_per_atom_of_its_element": {"Fe 3d": 0.34, "Ir 5d": 0.47, "Cu 3d": 0.39, "Ga 4s": 0.016, "Ga 4p": 0.1}}, "ground_state": {"method": "r²SCAN", "program": "our DFT code", "energy_above_hull_meV_per_atom": 13, "magnetic_order": "ferromagnetic"}, "notes_on_the_results": {"notes": ["Within 1.5 eV of the Fermi level the density of states, per eV and atom and averaged over about 0.1 eV, is highest (1.14) at +1.45 eV. Within 1.5 eV of the Fermi level it is lowest (0.19) at +0.55 eV."]}, "run_times": {"this_property": ["Our DFT code, r²SCAN single point with density of states (8 atoms, 486 k-points, 2,816-point k-mesh for the density of states, spin-polarised): 48 s on 16 vCPUs (AMD EPYC)."]}}